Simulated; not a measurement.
{"formula": "PbTi(PO4)2", "space_group": "C2/c", "property": "large polarons", "method": {"name": "r²SCAN, by Fröhlich's model and Feynman's solution of it, from the band masses, the Born charges and the vibrations at Γ", "program": "dft", "known_error": "In our tests on six simple semiconductors and halides, the electrons' coupling lay within 20% of the value that follows from measurements in five (listed by Devreese, arXiv:cond-mat/0004497) and was half of it in CuCl (whose measured phonon we took from memory), and holes, edges of d or f bands and compounds of Pb, Bi or Po weren't tested."}, "notes": ["The values leave out spin–orbit coupling.", "The remaining notes are on the crystal's structure and ground state.", "In a wide-gap oxide of Ti, V, Nb, Ta, Mo or W, the gap in r²SCAN is typically 0 to 15% below the measured edge of absorption, by our tests."], "values": {"electron_frohlich_coupling": null, "electron_polaron_binding_meV": null, "electron_polaron_mass_m_e": null, "hole_frohlich_coupling": null, "hole_polaron_binding_meV": null, "hole_polaron_mass_m_e": null, "mean_longitudinal_polar_phonon_meV": null}, "structure": {"cell": {"a": 16.72, "b": 5.18, "c": 8.249, "beta": 116.22}, "sites": [["Pb", "4e", 0, 0.662, 0.25], ["Ti", "4c", 0.25, 0.25, 0], ["P", "8f", 0.1441, 0.2374, 0.2585], ["O", "8f", 0.0505, 0.2923, 0.1137], ["O", "8f", 0.1478, 0.0247, 0.8511], ["O", "8f", 0.169, 0.4551, 0.4025], ["O", "8f", 0.2142, 0.2313, 0.1865]], "relaxed_in": "r²SCAN", "starting_structure": "a calculated one from the Materials Project"}, "ground_state": {"method": "r²SCAN", "program": "dft", "energy_above_hull_meV_per_atom": 0, "magnetic_order": "none"}, "notes_on_the_results": {"notes": ["A vibration at Γ is too near zero to tell whether the crystal would distort. It lies at 13i cm⁻¹, and its kinetic energy is 52% Pb, 26% O and 12% P. The model can't be solved with that vibration. ε∞, which doesn't depend on the vibrations, is 3.78."]}, "run_times": {"this_property": ["r²SCAN DFPT Γ-point phonons, permittivity and Born charges with their ground state (24 atoms, 36 k-points, further k-points of its own for the field's response): 59 s on 16 vCPUs (AMD EPYC).", "r²SCAN single point with band energies, 2 runs (24 atoms, 36 k-points, bands at 105 k-points): 9 to 17 s each on 16 vCPUs (AMD EPYC).", "r²SCAN single point with band energies, 5 runs (24 atoms, 36 k-points): from 14 s (bands at 8 k-points) to 19 s (bands at 15 k-points) on 4 vCPUs (AMD EPYC), summing to 85 s.", "Together these used 28 vCPU-minutes."]}}